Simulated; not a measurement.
{"formula": "Bi2ZnZrO6", "space_group": "R3", "property": "point defect", "of": {"defect": "Bi vacancy", "site": ["Bi", "3a", 0, 0, 0]}, "method": {"name": "HSE06 supercell at one k-point, with the atoms held where r²SCAN left them after a search in PBEsol, and corrected for its size", "program": "VASP 6.6.1, with our DFT code for the band gap and the permittivities, and pydefect 0.10.1 for the correction"}, "notes": ["At a charge of −1 or above, the vacancy's holes can bond the anions around it in many ways. So further starting structures brought those anions together, or moved one towards the empty site. The most promising new structures, if any, were also relaxed in r²SCAN, and count where it finds them clearly lower. A still lower one isn't ruled out.", "Only the nearest neighbours are listed, so longer bonds may be left out.", "In such a compound of Bi, HSE06's gap may be too wide as well as too narrow, and the levels' depths err with it.", "The remaining notes are on the crystal's structure and ground state.", "With spin–orbit coupling a gap in r²SCAN is usually too narrow, so it needn't be nearer the real one than the gap without."], "caution": "Some of these results are doubtful; see the notes after them.", "structure": {"cell": {"a": 5.761, "c": 14.417}, "sites": [["Bi", "3a", 0, 0, 0], ["Bi", "3a", 0, 0, 0.4999], ["Zn", "3a", 0, 0, 0.2215], ["Zr", "3a", 0, 0, 0.7154], ["O", "9b", 0.0991, 0.3549, 0.7763], ["O", "9b", 0.0974, 0.7345, 0.2766]], "relaxed_in": "r²SCAN", "starting_structure": "a calculated one from the Alexandria database"}, "values": {"host_band_gap_eV": 4.26, "stable_charges": null, "transition_levels": [{"charges": "+3/+2", "above_valence_band_eV": null, "below_conduction_band_eV": null}, {"charges": "+2/-1", "above_valence_band_eV": null, "below_conduction_band_eV": null}, {"charges": "-1/-3", "above_valence_band_eV": null, "below_conduction_band_eV": null}]}, "ground_state": {"method": "r²SCAN", "program": "our DFT code", "energy_above_hull_meV_per_atom": 74, "magnetic_order": "none"}, "notes_on_the_results": {"notes": ["Charges from +3 to −3 were calculated, in a supercell of 60 atoms whose images lie 10.0 Å apart. There, at one mean-value k-point, away from Γ, VASP relaxed 35 defect structures with PBEsol, and then, with r²SCAN, the best at each charge that the defect held. A relaxation stops, often at its first step in the second functional, once it is predicted to gain under 4 meV more in the first or 8 meV in the second, and that gain is counted. One that runs out of steps may have up to 50 meV left. The size correction (after Kumagai and Oba) uses a static permittivity of 26 to 39 by axis. Of two sites it is on the one that is lowest at a charge of −3, by 0.10 eV in PBEsol. Its other charges were started only there, and on another site its levels may differ.", "VASP then ran HSE06 on five of the defect's structures and on the perfect cell, with the atoms held. Those are the states that were stable in r²SCAN or might become so, and the hybrid hasn't tested any other charge. The valence-band top is the perfect cell's highest level, moved by r²SCAN's step from its k-point to the true top, and the gap of 4.3 eV is HSE06's by our DFT code. These values leave out spin–orbit coupling, which narrows the ground state's gap by 0.44 eV.", "The study in r²SCAN has these doubts. The closed shell at a charge of +1 came out unstable beside a stable open one, from whose structure it wasn't started. So a lower form or spin of it may have been missed, and its energy and levels aren't settled. Whether a charge more positive than −2 is stable isn't known, since that turns on an energy that this method can't give. The hybrid ran only on its structures, so a level beside a charge of +1 isn't settled here either.", "As the Fermi level rises through the gap, the defect's charge seems to go from +3 to +2, then −1, then −3. (+3/+2) isn't settled, and came out 0.32 eV above the valence-band top and 3.94 eV below the conduction-band bottom. (+2/−1) isn't settled: at a charge of 0, its hole might trap itself in so polar a crystal, and no distortion that would trap it was calculated. Whatever that state's energy, the charges +1 and −1 cross 0.71 eV above the valence-band top and 3.55 eV below the conduction-band bottom, so the acceptor level is at least that deep. The charge of +2 may not be stable at all, since the state at a charge of 0 may lie lower. (−1/−3) isn't settled: at a charge of −2, the search for a trapped hole found only one that has at most a quarter of its orbital on any one atom, and whose depth this method can't give. Such a carrier can still be a small polaron that one atom shares with its neighbours. By r²SCAN or r²SCAN+rVV10, with the self-interaction taken out, most that we examined had over two thirds of their orbital on seven atoms. Whatever that state's energy, the charges −1 and −3 cross 1.02 eV above the valence-band top and 3.24 eV below the conduction-band bottom. The charge of −1 may not be stable at all, since the state at a charge of −2 may lie lower.", "Counting from the valence-band top, the study from r²SCAN's energies, in the same gap, has (+3/+2) at 0.14 eV; (+2/−1) unsettled at 0.76 eV; (−1/−3) unsettled at 1.09 eV. Not all of that study's levels are settled.", "At a charge of −3, its 6 nearest O (at first 2.26 to 2.54 Å away) move by 0.1 to 0.4 Å outwards. At a charge of −1, its 6 nearest O (at first 2.26 to 2.54 Å away) move by up to 0.4 Å outwards. At a charge of +2, with one unpaired electron and 90% of the atoms' spin on two O, one O atom nearby moves 1.7 Å, and then has 1 O at 1.35 Å. At a charge of +3, one O atom nearby moves 2.0 Å towards the site, and then has 2 O at 1.44 Å.", "At a charge of +2, HSE06 leaves a force of 1.4 eV/Å, net of any in the perfect cell, on an atom, so that state might gain up to some tenths of an eV by relaxing.", "These further numbers aren't settled. By HSE06's own states, at +3, +2, +1, −1 and −3, (+2/−1) lies 0.81 eV above the valence-band top.", "The remaining notes are on the crystal's structure and ground state.", "Without spin–orbit coupling, a wide gap in r²SCAN of an oxide of Bi is typically within about 10% of the measured edge of absorption."], "on_the_method": {"known_error": "This sort of defect wasn't checked systematically, but donors' levels deeper than 0.1 eV were 0.3 eV from measured ones on average, and anion vacancies' 0.5 eV."}}, "run_times": {"this_property": ["Our DFT code, r²SCAN single point (10 atoms, 4×4×4 k-mesh): 6 s on 4 vCPUs (AMD EPYC).", "Our DFT code, HSE06 single point with band energies (10 atoms, 50 k-points, bands at 2 k-points): 28 s on 16 vCPUs (Intel Xeon).", "Our DFT code, r²SCAN single point with band energies (10 atoms, 5×5×5 k-mesh, bands at 4 k-points): 9 s on 4 vCPUs (AMD EPYC).", "Our DFT code, r²SCAN DFPT Γ-point phonons, permittivity and Born charges with their ground state (10 atoms, 4×4×4 k-mesh, further k-points of its own for the field's response): 21 s on 16 vCPUs (AMD EPYC).", "pydefect, finite-size charge corrections, 53 runs: 1 to 4 s each on 4 vCPUs, summing to 2.3 min.", "Its runs, timed or not, include those on the perfect crystal, and the semilocal search for the defect's structures."]}}